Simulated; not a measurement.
{"formula": "Ca2Fe2O5", "space_group": "Pnma", "property": "relaxed structure and ground state", "method": {"name": "AM05", "program": "VASP 6.6.1", "in_general": "The crystal is relaxed with density functional theory in VASP, a plane-wave PAW code, using AM05, a GGA functional, with spin. DFT starts from a learned potential's guess (PET-MAD or PET-OMat) where that lies near the starting structure, and from the starting structure too where the guess goes far. A few collinear magnetic orders are tried wherever a moment survives, and the relaxation keeps the starting symmetry unless such an order lowers it. All this is at 0 K, for perfectly ordered crystals, without zero-point energy, spin–orbit coupling, a Hubbard U or long-range dispersion forces. VASP gives the energies, forces and stresses, and our own optimiser moves the atoms and the cell, with the stress corrected for the finite cutoff."}, "values": {"volume_Å3_per_atom": 12.12, "density_g_per_cm3": 4.14, "band_gap_eV": 0.11, "least_direct_gap_eV": 0.16, "magnetic_order": "antiferromagnetic", "net_spin_moment_μB_per_formula_unit": 0.0, "largest_atomic_spin_moment_μB": 3.39}, "structure": {"cell": {"a": 5.405, "b": 14.634, "c": 5.516}, "sites": [["Ca", "8d", 0.0315, 0.1095, 0.4821], ["Fe", "4a", 0, 0, 0], ["Fe", "4c", 0.0527, 0.25, 0.9384], ["O", "4c", 0.3933, 0.25, 0.867], ["O", "8d", 0.0267, 0.6401, 0.9243], ["O", "8d", 0.2239, 0.5186, 0.2743]], "relaxed_in": "AM05", "starting_structure": "a measured one from the Crystallography Open Database", "before_relaxation": {"space_group": "Pnma", "cell": {"a": 5.425, "b": 14.784, "c": 5.593}, "sites": [["Ca", "8d", 0.0184, 0.1079, 0.4769], ["Fe", "4a", 0, 0, 0], ["Fe", "4c", 0.0538, 0.25, 0.9346], ["O", "4c", 0.4035, 0.25, 0.8797], ["O", "8d", 0.0267, 0.641, 0.9226], ["O", "8d", 0.2371, 0.5162, 0.2625]]}}, "measured": ["Measured at 300 K: a = 5.425 Å, b = 14.784 Å and c = 5.593 Å (Kagomiya et al., Physical Chemistry Chemical Physics, 2017; COD 7229416). The relaxed volume is 2.7% smaller. In the measured cell, the relaxed fractional coordinates put every atom within 0.11 Å of its measured place."], "notes_on_the_results": {"notes": ["Relaxed Ca₂Fe₂O₅: space group Pnma, 36 atoms in the primitive cell, 12.12 Å³ per atom, 4.14 g/cm³", "Neighbours: Ca has 7 O (6 at 2.31 to 2.47 and 1 at 2.88 Å) [1 more O at 3.07 Å]. Fe1 has 6 O (4 at 1.96 and 2 at 2.10 Å) [FeO₆ octahedron]. Fe2 has 4 O (2 at 1.83, 1 at 1.88 and 1 at 1.89 Å) [FeO₄ tetrahedron, angles 105 to 123°]. O1 has 2 Fe at 1.88 and 1.89 Å (129° apart) and 2 Ca at 2.34 Å. O2 has 2 Fe at 1.83 and 2.10 Å (140° apart) and 2 Ca at 2.31 and 2.45 Å. O3 has 2 Fe at 1.96 Å (160° apart) and 4 Ca (3 at 2.34 to 2.47 and 1 at 2.88 Å). The shortest Ca–Fe distance is 3.00 Å, Ca–Ca 3.23 Å and Fe–Fe 3.41 Å.", "Elemental O couldn't be calculated in AM05, so there is no formation energy.", "Magnetism: antiferromagnetic, with no net moment. Spins are opposed in all of the Fe2–Fe2 pairs at 3.41 Å and in all of the Fe1–Fe2 pairs at 3.69 Å. The spins form alternating (120) layers, 2.2 Å apart. The pairs that O bridges at over 140° are Fe–O–Fe at 3.86 Å (160°), all opposed. The moments within atomic spheres, whose radii are about 0.4 of each atom's shortest bond and so grow with it, are Fe1 ±3.39, Fe2 ±3.17, O2 ±0.12 μB.", "This is the lowest state found from 43 collinear starts. On one structure close to the final one, rougher runs with fewer k-points give the states these energies in meV per Fe, by the share of pairs that are opposed: this order (all of Fe2–Fe2 at 3.41 Å, all of Fe1–Fe2 at 3.69 Å and all of Fe1–Fe1 at 3.86 Å), −298; none of Fe2–Fe2 at 3.41 Å, all of Fe1–Fe2 at 3.69 Å and none of Fe1–Fe1 at 3.86 Å, −150; half of Fe2–Fe2 at 3.41 Å, half of Fe1–Fe2 at 3.69 Å and half of Fe1–Fe1 at 3.86 Å, −137; parallel, 0. With each relaxed and with the full k-points, this state lies 206 meV per Fe below parallel spins. The list leaves out further states, from −128 up.", "Band gap (AM05): 0.11 eV, indirect, from the zone-boundary point k = (0, 0, 0.5) to the zone-boundary point k = (0.5, 0, 0). The least direct gap is 0.16 eV, at the zone-boundary point k = (0, 0, 0.5). Here k is in the reciprocal axes of the conventional cell."]}, "run_times": {"this_calculation": ["The learned potential PET-OMat, first guess at the structure, which DFT may not use (36 atoms): 10 s on 4 vCPUs (AMD EPYC).", "VASP, AM05 single point, 47 runs: from 3.1 min (36 atoms, 32 k-points, spin-polarised, light settings) to 47 min (72 atoms, 16 k-points, spin-polarised, light settings) on 32 vCPUs, summing to 8.0 h.", "The learned potential PET-OMat, finite-difference Hessian to precondition DFT's relaxation, 6 runs (36 atoms): 9 to 15 s each on 4 vCPUs, summing to 72 s.", "VASP, AM05 relaxation, 6 runs (36 atoms, 50 k-points, spin-polarised): from 84 min (8 steps) to 5.2 h (18 steps) on 32 vCPUs (AMD EPYC), summing to 17 h.", "VASP, AM05 single point with band energies (36 atoms, 50 k-points, bands at 137 k-points, spin-polarised): 2.1 h on 32 vCPUs (AMD EPYC).", "Together these used 871 vCPU-hours."]}}